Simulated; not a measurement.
{"material": "amorphous Si₈₀P₂₀ oxide", "nominal_atomic_percent": {"O": 67.74, "P": 6.45, "Si": 25.81}, "how_its_cells_were_made": "The learned potential PET-MAD-S 1.6 cooled 6 melts of about 98 atoms (starting temperature 4300 to 4500 K) at 96 to 99 K/ps, with its pressure corrected to DFT's, to 45% of their starting temperature, and then to 300 K in a few ps. VASP, in r²SCAN+rVV10 without spin, then relaxed each glass's atoms and volume at 0 K. Springs kept the hot anions from pairing. So fast a quench leaves more disorder than a real glass has, and the composition may really crystallise or unmix.", "cell": "Number 5 of 6. One cell's values scatter about the glass's.", "atoms_in_the_cell": {"O": 70, "P": 8, "Si": 25}, "structure": {"method": "A learned potential's quench, last relaxed in r²SCAN+rVV10 by our DFT code.", "cubic_cell_side_angstrom": 11.348, "positions_angstrom": {"O": [[6.49, 10.36, 8.05], [8.39, 0.4, 9.42], [7.59, 8.47, 3.63], [0.97, 9.01, 4.83], [5.59, 3.36, 7.29], [11.15, 7.17, 0.89], [1.36, 0.38, 1.36], [0.17, 0.2, 4.51], [9.95, 1.99, 3.8], [8.98, 11.16, 4.58], [3.65, 2.66, 10.07], [5.17, 8.09, 4.38], [8.96, 9.54, 8.08], [0.43, 0.23, 9.5], [4.36, 5.07, 8.94], [8.63, 6.13, 7.23], [11.01, 10.14, 0.13], [7.7, 2.69, 8.24], [10.14, 8.58, 3.37], [11.02, 5.47, 5.89], [6.24, 5.88, 3.69], [11.13, 10.33, 6.81], [1.92, 2.91, 0.65], [4.23, 3.6, 4.11], [3.71, 6.16, 4.0], [10.76, 4.37, 3.51], [6.52, 10.34, 4.97], [10.35, 11.28, 2.38], [2.07, 9.79, 10.56], [3.26, 2.02, 6.12], [5.44, 0.98, 9.08], [6.76, 1.34, 6.38], [5.83, 2.47, 2.41], [7.71, 3.64, 5.86], [0.67, 6.74, 3.67], [11.33, 9.02, 9.07], [8.82, 7.39, 10.78], [3.15, 0.44, 8.2], [7.57, 3.56, 1.16], [10.12, 2.97, 1.53], [10.2, 1.97, 8.32], [9.13, 6.64, 4.7], [4.03, 6.54, 10.92], [8.75, 6.75, 2.01], [3.68, 4.95, 6.36], [1.11, 1.5, 7.25], [9.51, 5.08, 0.15], [10.48, 7.83, 6.78], [5.97, 5.96, 7.12], [7.1, 8.11, 6.27], [1.78, 4.54, 4.6], [0.99, 9.33, 2.33], [2.32, 4.92, 10.32], [4.72, 11.05, 6.59], [6.41, 7.49, 11.35], [4.76, 7.22, 2.07], [3.97, 0.26, 11.14], [5.12, 1.04, 4.33], [7.53, 9.45, 10.28], [0.83, 2.45, 2.88], [4.3, 9.06, 0.35], [9.02, 2.67, 10.53], [1.03, 2.79, 9.55], [2.21, 11.05, 5.98], [2.64, 6.96, 8.82], [7.09, 7.39, 8.93], [4.35, 9.83, 9.2], [5.17, 4.41, 0.86], [3.32, 1.68, 2.56], [5.92, 2.13, 11.32]], "P": [[7.0, 2.82, 6.83], [10.76, 2.98, 2.91], [6.04, 3.25, 1.08], [3.27, 5.97, 9.67], [5.08, 6.75, 3.54], [2.57, 0.98, 6.88], [7.48, 7.91, 10.33], [10.11, 0.35, 3.87]], "Si": [[4.58, 2.21, 3.42], [7.82, 10.35, 8.88], [0.27, 10.55, 1.56], [1.93, 1.81, 1.8], [0.38, 1.6, 8.68], [3.64, 10.08, 10.62], [2.24, 3.3, 10.47], [10.48, 9.15, 7.7], [4.83, 7.57, 0.5], [6.61, 8.76, 4.86], [5.8, 0.28, 5.56], [0.55, 10.09, 10.12], [9.02, 3.62, 0.45], [0.79, 10.43, 5.56], [8.82, 1.92, 9.12], [4.91, 11.02, 8.21], [0.42, 5.36, 4.46], [9.73, 6.63, 0.69], [4.72, 1.51, 10.39], [4.88, 4.83, 7.41], [8.88, 7.56, 3.39], [9.8, 6.51, 6.16], [3.37, 4.76, 4.8], [7.21, 6.91, 7.34], [0.38, 8.33, 3.46]]}}, "density": {"method": "The volume that VASP's r²SCAN+rVV10 gave after the learned potential's quench.", "known_error": "It was 4% from the measured density (root mean square) in 45 oxide glasses and dense films.", "g_per_cm3": 2.35}, "thermal_conductivity": {"method": "Calculated by the harmonic theory of Allen and Feldman, in r²SCAN+rVV10 without spin, by our plane-wave PAW DFT code. That relaxed the cell's atoms again at its volume, to 0.003 eV/Å, and found its force constants by perturbation theory, at 500 eV and Γ. They were interpolated to 4×4×4 wavevectors, with the long-ranged forces of the Born charges. A mode's diffusivity sums its couplings to the others by the heat flux, and we gave that sum's delta function a Gaussian's standard deviation of 1.5 meV, which is four spacings of the lower half of the modes. The modes have Bose–Einstein statistics, and the structure is frozen at every temperature. Anharmonicity, the long free paths of sound waves, any electrons' heat and a film's interfaces are left out.", "known_error": "It usually reads low, and it failed its check on films. For about 55 bulk oxide glasses at room temperature, it gave a median 0.8 of the measured value, and 0.65 to 1.1 for eight in ten. About a quarter of those were measured as diffusivities, which we multiplied by our own heat capacities. For 19 oxide and nitride films the median was 0.8 too, but that range was 0.5 to 1.6, and it predicted the changes between one laboratory's films no better than assuming none. In–Zn and In–Ga–Zn oxides read 0.45 to 0.75, and no oxide of Hf or Zr could be checked. Other temperatures are nearly unchecked, and the cold values can be much lower still, as Si₃N₄'s was at 100 K.", "at_300_k_w_per_m_k": 0.961, "along_x_y_and_z_at_300_k_w_per_m_k": [0.932, 0.925, 1.03], "by_temperature_w_per_m_k": {"100 K": 0.494, "150 K": 0.677, "200 K": 0.803, "250 K": 0.894, "300 K": 0.961, "400 K": 1.05, "500 K": 1.11, "600 K": 1.15}}, "dielectric_response": {"method": "Perturbation theory in r²SCAN+rVV10 by our DFT code, on a shifted 2×2×2 mesh, with the ions' part from the harmonic modes at Γ. One soft mode can dominate that part in a cell.", "known_error": "These weren't themselves checked against measurements. In 356 oxide cells both constants were a median 2% above those of a method in VASP, whose static constant erred by about 25% against measured oxides. That one was 1.6 to 1.8 times too high for five of nine films with much La or Zr, and only 0.4 to 0.6 of the four highest measured constants, those of Nb₂O₅, SrTa₂O₆, LaLuO₃ and a bismuth borate.", "electronic_dielectric_constant": 2.22, "static_dielectric_constant": 4.48, "mean_born_charges_e": {"O": -1.6, "P": 3.49, "Si": 3.35}}, "run_times": ["r²SCAN+rVV10 relaxation, perturbation theory with a field and Allen–Feldman sums in our DFT code (103 atoms): 427 s on 16 vCPUs (AMD EPYC)."]}